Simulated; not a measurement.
{"formula": "ScZr", "space_group": "Pnma", "property": "orbital make-up of the electronic states", "method": {"name": "r²SCAN, with Löwdin's projections of the states", "program": "our DFT code", "known_error": "In our tests on 61 crystals, our DFT code and VASP agreed within 0.05 eV on a centre and 1 point on a share nine times in ten, but another choice of orbitals often changes a share by 10 to 60% of itself, and typically moves a centre by 0.1 eV, or by 0.3 for an early metal's d and 0.7 for a metal's p."}, "notes": ["Our DFT code projects the states on free atoms' orbitals, made orthogonal by Löwdin's method, and our own script averages over energy, so counts and shares are approximate.", "A shell's centre is the mean energy of the middle 80% of its filled states, over all its element's atoms, and its marks are the means around their 10% and 90% points. Its count includes its share of the bonds, so a formally empty shell has one too.", "Energies are from the Fermi level, and states are counted down to −17 eV. A shell may have gaps between its marks, so its centre is a mean and needn't be a level. Weight in a distant band can pull a mark far out, and the centre too.", "Densities of states are of both spins, and are converged to about 5%, except beside narrow peaks and in dips. Those at the Fermi level are averaged over about 0.1 eV, so beside a steep edge they take in its tail.", "The rest of the states lies in shells that aren't named, such as most elements' outer s, or in no orbital, as between the atoms. Most metals' empty p shells aren't projected on, so their neighbours' counts and shares take in part of that weight.", "The d shell of Sc is wide enough to take in part of the neighbours' states, so its weight in the filled states and at the Fermi level can be too high."], "structure": {"cell": {"a": 5.688, "b": 5.126, "c": 6.546}, "sites": [["Sc", "4c", 0.0833, 0.25, 0.124], ["Zr", "4c", 0.0831, 0.25, 0.6264]], "relaxed_in": "r²SCAN", "starting_structure": "a calculated one from the Open Quantum Materials Database"}, "values": {"filled_shells": {"Sc 3d": {"electrons_per_atom": 1.8, "centre_eV": -1.01, "lower_mark_eV": -2.1, "upper_mark_eV": -0.2}, "Zr 4d": {"electrons_per_atom": 3.2, "centre_eV": -1.06, "lower_mark_eV": -2.2, "upper_mark_eV": -0.2}}, "states_at_the_fermi_level_per_eV_per_atom": 1.06, "mean_states_per_eV_per_atom_in_ranges_from_the_fermi_level": {"−1.5 to 0 eV": 1.35, "−0.3 to 0 eV": 1.39, "0 to 0.3 eV": 0.95, "0 to 1.5 eV": 1.34}, "shares_at_the_fermi_level_percent": {"Zr 4d": 48, "Sc 3d": 39, "the rest": 13}, "states_at_the_fermi_level_per_eV_per_atom_of_its_element": {"Sc 3d": 0.84, "Zr 4d": 1.01}}, "ground_state": {"method": "r²SCAN", "program": "our DFT code", "energy_above_hull_meV_per_atom": 16, "magnetic_order": "none"}, "notes_on_the_results": {"notes": ["Within 1.5 eV of the Fermi level the density of states, per eV and atom and averaged over about 0.1 eV, is highest (2.09) at +1.40 eV. Within 1.5 eV of the Fermi level it is lowest (0.75) at +0.45 eV."]}, "run_times": {"this_property": ["Our DFT code, r²SCAN single point with density of states (8 atoms, 252 k-points, 1,560-point k-mesh for the density of states): 19 s on 16 vCPUs (AMD EPYC)."]}}